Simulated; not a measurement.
{"formula": "Sr2FeAlO6", "space_group": "P4/mmm", "property": "lattice thermal conductivity", "of": {"temperature_K": 600}, "method": {"name": "the phonons' Boltzmann equation with three-phonon, four-phonon and isotope scattering but none by electrons or spins, and wave-like tunnelling between branches, on forces from r²SCAN+U", "program": "The DFT code, phono3py 4.13 and FourPhonon 1.3, with our own scripts for the force constants", "known_error": "In our test on six metals, against the lattice's part in published calculations that have the electrons' scattering, three came within 15% and three were about 2 to 4 times too high, and four carbides and nitrides that we checked for their high values were 4 to 9 times too high."}, "notes": ["The crystal is taken as perfectly ordered, and any mixing of its elements on one kind of site, as in a solid solution, would usually lower the conductivity, and greatly if their masses differ widely.", "The conductivity is a mean over directions, for the perfect lattice as it is at 0 K, whether or not that survives to this temperature.", "The force constants were fitted to the forces in 82 randomly displaced supercells, without the long-range forces of Born charges, which need a gap.", "The forces are those of the ferromagnetic state that was calculated, at 0 K. Heat that the spins carry is left out, and so is their scattering of phonons. That scattering would lower the lattice's part, above all where the spins are disordered.", "The strongest bonds set the cubic forces' share, which says little of a loosely held atom.", "The carriers' medians are weighted by the heat that each mode carries, and that of the free path needn't be the product of the other two. These medians follow whichever modes still carry the heat, so more scattering can raise them.", "Branches are counted from the lowest at each wavevector.", "The phonons' mesh has 1,183 wavevectors, and a listed mode's share of the heat is that of all its equivalent wavevectors together. The modes nearest Γ also stand for the longer waves that the mesh misses, so their shares, and those of the lowest frequencies, depend on the mesh.", "Tunnelling between branches is in the conductivity, and is left out of the shares of the heat and of the medians.", "An element's sites are numbered in the order in which the structure lists them.", "The heat capacity and the diffusivity too are the vibrations' alone.", "The supercells' electrons are smeared by 0.2 eV, which weakens any anomaly that comes from the Fermi surface.", "Wavevectors q are in the reciprocal axes of the conventional cell.", "The remaining notes are on the crystal's structure and ground state.", "r²SCAN+U can choose the wrong magnetic order, or give one to a crystal that really has none."], "caution": "Some of these results are doubtful; see the notes after them.", "values": {"conductivity_W_per_m_K": 3.8, "conductivity_by_axis_W_per_m_K": {"a": 4.1, "b": 4.1, "c": 3.2}, "isotopically_pure_conductivity_W_per_m_K": 3.8, "conductivity_in_100_nm_grains_W_per_m_K": 3.3, "conductivity_by_axis_within_one_100_nm_grain_W_per_m_K": {"a": 3.6, "b": 3.6, "c": 2.7}, "frequency_below_which_heat_is_carried_in_100_nm_grains_cm-1": {"50%": 117, "90%": 397}, "percent_of_heat_by_the_lowest_three_branches_in_100_nm_grains": 53, "lattice_thermal_diffusivity_mm2_per_s": 1.1, "isochoric_heat_capacity_MJ_per_m3_K": 3.53, "heat_carriers": {"median_free_path_nm": 6.0, "median_speed_km_per_s": 3.5, "median_lifetime_ps": 2.0, "percent_of_heat_capacity_that_carries_half_the_heat": 1.4}, "frequency_below_which_heat_is_carried_cm-1": {"50%": 101, "90%": 377}, "percent_of_heat_by_frequency_cm-1": {"0 to 50": 21, "50 to 100": 28, "100 to 150": 15, "150 to 200": 6, "200 to 250": 6, "250 to 300": 6, "300 to 350": 5, "350 to 400": 4, "400 to 450": 3, "450 to 500": 2, "over 500": 3}, "percent_of_heat_by_branch": {"1": 16, "2": 25, "3": 18, "4": 2, "5": 2, "6": 1, "7 to 30": 36}, "modes_that_carry_the_most_heat": [{"branch": 3, "at": "q = (1/13, 0, 1/7)", "equivalent_wavevectors": 8, "frequency_cm-1": 68, "speed_km_per_s": 6.7, "lifetime_ps": 6.3, "percent_of_heat": 3.7}, {"branch": 2, "at": "q = (1/13, 0, 0)", "equivalent_wavevectors": 4, "frequency_cm-1": 32, "speed_km_per_s": 4.6, "lifetime_ps": 20, "percent_of_heat": 3.4}, {"branch": 2, "at": "q = (1/13, 0, 1/7)", "equivalent_wavevectors": 8, "frequency_cm-1": 41, "speed_km_per_s": 4.3, "lifetime_ps": 12, "percent_of_heat": 2.9}, {"branch": 3, "at": "q = (1/13, 0, 0)", "equivalent_wavevectors": 4, "frequency_cm-1": 49, "speed_km_per_s": 6.9, "lifetime_ps": 6.8, "percent_of_heat": 2.6}, {"branch": 1, "at": "q = (1/13, 0, 0)", "equivalent_wavevectors": 4, "frequency_cm-1": 29, "speed_km_per_s": 4.3, "lifetime_ps": 15, "percent_of_heat": 2.2}, {"branch": 3, "at": "q = (1/13, 1/13, 1/7)", "equivalent_wavevectors": 8, "frequency_cm-1": 83, "speed_km_per_s": 6.3, "lifetime_ps": 4.6, "percent_of_heat": 2.1}, {"branch": 2, "at": "q = (1/13, 1/13, 0)", "equivalent_wavevectors": 4, "frequency_cm-1": 44, "speed_km_per_s": 4.4, "lifetime_ps": 13, "percent_of_heat": 1.8}, {"branch": 3, "at": "q = (1/13, 1/13, 0)", "equivalent_wavevectors": 4, "frequency_cm-1": 69, "speed_km_per_s": 6.7, "lifetime_ps": 5.9, "percent_of_heat": 1.7}], "heat_capacity_weighted_anharmonic_linewidth_percent_of_frequency": 5.6, "cubic_forces_at_classical_thermal_displacements_percent_of_harmonic": 22, "four_phonon_percent_of_heat_carrying_phonons_scattering": 13, "tunnelling_percent_of_conductivity": 19}, "structure": {"cell": {"a": 3.811, "c": 7.618}, "sites": [["Sr", "2g", 0, 0, 0.2532], ["Fe", "1c", 0.5, 0.5, 0], ["Al", "1d", 0.5, 0.5, 0.5], ["O", "2e", 0, 0.5, 0.5], ["O", "2f", 0, 0.5, 0], ["O", "2h", 0.5, 0.5, 0.2433]], "relaxed_in": "r²SCAN+U (U = 2.5 eV on Fe)", "starting_structure": "a calculated one, made by putting other elements into a structure from the Materials Project or the Crystallography Open Database and relaxing it with the learned potential PET-OMat"}, "ground_state": {"method": "r²SCAN+U", "program": "dft", "energy_above_hull_meV_per_atom": 42, "magnetic_order": "ferromagnetic"}, "notes_on_the_results": {"notes": ["In r²SCAN+U the crystal has no gap, or one of under 0.1 eV. Heat that electrons carry, which is most of a good metal's, is left out, and so is their scattering of phonons. In our test, InAs, InSb and black phosphorus, whose calculated gaps are under 0.1 eV, came within 13% of their measured conductivities. Cu, TiC and θ-TaN came within 15% of the lattice's part in published calculations that have that scattering, but W was 4 times as high. Al was about 2 to 3.5 times as high as published even without it. TiN, HfN, TaC and NbC, which were checked for their high values, were 4 to 9 times as high as published lattice parts.", "The conductivity would be 13% higher without four-phonon scattering, and 1% lower in the relaxation-time approximation.", "Our own correction for the longest sound waves, which phono3py's mesh samples poorly, gives 9% of the conductivity.", "The grains' walls are taken to scatter every phonon. The conductivity in grains includes 0.74 W/(m K) of tunnelling, which was calculated again with the walls' scattering added to the modes' widths. The values by axis within one grain include tunnelling.", "Tunnelling isn't calculated again for the mean values without four-phonon scattering and with one isotope of each element, but is held at 0.73 W/(m K).", "By the fitted force constants, the lowest optical mode at Γ is 126 cm⁻¹, moving the atoms mostly perpendicular to c, with 100% of its kinetic energy on Sr; and the lowest mode of the waves that double the cell, at Z, is 89 cm⁻¹, moving the atoms mostly perpendicular to c, with 62% of its kinetic energy on Sr, 21% on Fe and 17% on O (12% on O2). A mode can be low because its atoms are heavy, so these shares needn't show which atom is held most loosely.", "At 600 K its phonons are strongly damped. Heat then also shifts their frequencies, which is left out, and can change the value by a third or more.", "A separate calculation of its harmonic spectrum, by frozen waves, found no imaginary mode at its own wavevectors.", "The remaining notes are on the crystal's structure and ground state.", "The crystal comes out as a metal with its U, which suits insulators: a U favours moments, and an order of charges or orbitals that would open a gap can be missed."]}, "run_times": {"this_property": ["Drawing of randomly displaced supercells: 1 s on 4 vCPUs (Intel Xeon).", "r²SCAN+U single point, 85 runs (spin-polarised): from 21 s (30 atoms, 45 k-points) to 2.0 min (50 atoms, 45 k-points) on 16 vCPUs (AMD EPYC), summing to 78 min.", "r²SCAN+U single point (50 atoms, 42 k-points, spin-polarised): 3.5 min on 32 vCPUs (AMD EPYC).", "phono3py and FourPhonon, phonon Boltzmann transport with three-phonon scattering and randomly sampled four-phonon processes, after a fit of force constants to given forces (10 atoms, 1,183 three-phonon q-points): 4.0 min on 16 vCPUs (AMD EPYC).", "Together these used 24 vCPU-hours."]}}